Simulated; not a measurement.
{"formula": "Pd3AuGa", "space_group": "P-1", "property": "Mössbauer parameters", "of": {"nucleus": "197Au"}, "method": {"name": "r²SCAN", "program": "dft", "known_error": "Those of linear gold(I) were 11 to 38% too small, and those of square-planar gold(III) up to 1.9 mm/s off, most of all where the measured one is near zero."}, "notes": ["Spin–orbit coupling is left out, which can move the gradients at and beside Au. In our tests it moved some heavy elements' by next to nothing, and Bi's in Bi₂Se₃ by over half.", "Where the asymmetry is near 1, the signs and Vzz's axis say little."], "values": {"sites": {"Au": {"isomer_shift_mm_per_s": null, "quadrupole_splitting_mm_per_s": 0.88, "Vzz_1e21_V_per_m2": 7.22, "asymmetry": 0.97}}}, "structure": {"cell": {"a": 4.793, "b": 4.814, "c": 7.308, "alpha": 78.23, "beta": 76.24, "gamma": 71.66}, "sites": [["Pd", "2i", 0.0288, 0.272, 0.3852], ["Pd", "2i", 0.1939, 0.1952, 0.9936], ["Pd", "2i", 0.4639, 0.2282, 0.6017], ["Au", "2i", 0.4148, 0.679, 0.8186], ["Ga", "2i", 0.103, 0.7824, 0.2499]], "relaxed_in": "r²SCAN", "starting_structure": "a calculated one from the Alexandria database"}, "ground_state": {"method": "r²SCAN", "program": "dft", "energy_above_hull_meV_per_atom": 43, "magnetic_order": "none"}, "notes_on_the_results": {"notes": ["The parameters are for atoms at rest. Velocities are for the γ ray of 77.3 keV. The splitting has the sign of eQVzz, for the ground level's tabulated quadrupole moment Q of +547 mb (Stone, IAEA, INDC(NDS)-0833, 2021).", "At Au the isomer shift comes out as +0.97 mm/s.", "At Au the asymmetry is so near 1 that the quadrupole splitting and Vzz have no sign.", "By Löwdin's projections in the DFT code, Au's d orbitals hold 9.69 electrons, and dxy + dx²−y² − (dxz + dyz)/2 − dz² is +0.01, with z along the axis of Vzz. These counts move charge from anions to cations, so they compare only between sites with like neighbours, and to about 0.03 electron. A positive imbalance makes Vzz more positive, but uneven p orbitals, which aren't counted, often outweigh it.", "The isomer shift is against a source in Pt, from the density at the nucleus by a straight line that is fitted to the measured shifts of 12 sites. It misses those by nearly a fifth of their range, so the shift isn't given as a value."]}, "run_times": {"this_property": ["r²SCAN single point with electric field gradients (10 atoms, 2,754 k-points): 83 s on 16 vCPUs (Intel Xeon).", "r²SCAN single point with electric field gradients on a coarser k-mesh as a check (10 atoms, 1,274 k-points): 82 s on 16 vCPUs (Intel Xeon).", "r²SCAN single point (10 atoms, 660 k-points): 32 s on 16 vCPUs (AMD EPYC).", "Together these used 53 vCPU-minutes."]}}